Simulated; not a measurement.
{"formula": "Ba2TmRuO6", "space_group": "Fm-3m", "property": "altermagnetism and spin splitting", "method": {"name": "r²SCAN", "program": "our DFT code", "known_error": "Its classing of a given order agreed with a second analysis for all 137 antiferromagnets in our tests, so it is as sure as the calculated order and structure."}, "notes": ["These values belong to the calculated collinear order, which may well not be the real one, and another order would have others.", "The class leaves out the moments of the 4f electrons that are held in the core, and so holds only while those have no order of their own.", "The remaining notes are on the crystal's structure and ground state.", "Tm is calculated as trivalent, with its 4f electrons held in the core, so their moment and levels are left out. Its PAW file is pslibrary's, regenerated with an added f projector that was set by agreement with VASP.", "Tm's empty 4f level may really lie below the conduction band, and narrow the gap.", "r²SCAN can choose the wrong magnetic order, or give one to a crystal that really has none."], "caution": "The crystal's structure or ground state is in some doubt; see the notes after the results.", "structure": {"cell": {"a": 8.291}, "sites": [["Ba", "8c", 0.25, 0.25, 0.25], ["Tm", "4a", 0, 0, 0], ["Ru", "4b", 0.5, 0.5, 0.5], ["O", "24e", 0.2637, 0, 0]], "relaxed_in": "r²SCAN", "starting_structure": "a calculated one from the Materials Project"}, "values": {"is_altermagnet_without_4f_moments": false, "largest_spin_moment_within_a_sphere_without_4f_moments_μB": 1.56}, "ground_state": {"method": "r²SCAN", "program": "our DFT code", "energy_above_hull_meV_per_atom": 0, "magnetic_order_without_4f_moments": "antiferromagnetic"}, "notes_on_the_results": {"notes": ["In the calculated order, spins are opposed in 2/3 of the Ru–Ru pairs at 5.86 Å and in none at 8.29 Å. The real crystal's pattern can be another.", "It isn't an altermagnet, since a translation takes one spin's atoms to the other's, which makes the two spins' bands the same at every k-point. None of the orders that were searched is one.", "The remaining notes are on the crystal's structure and ground state.", "Without a U, the gap in r²SCAN of a compound with moments on an open d shell can be several times too narrow.", "The ground state leaves out spin–orbit coupling, which is strong on Ru, and can change or remove the moments, and with them the order and any gap."]}}